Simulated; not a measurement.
{"formula": "Cs3Na2HgF9", "space_group": "P-3m1", "property": "relaxed structure and formation energy", "method": {"name": "r²SCAN", "program": "dft", "known_error": "On oxides and halides in our tests, it missed measured formation enthalpies by 0.07 eV per atom and volumes by 1% on average. Its competing phases and elements may have used any of our builds. Put on one zero, their energies agreed within 0.13 meV per atom in nine of ten, but about one magnetic run in fifty ended in another state."}, "notes": ["A learned potential took the relaxation's first steps, and DFT finished it. No distortion of lower symmetry was looked for, except any that an order of spins or orbitals brings, so the crystal may be unstable against one.", "The values with spin–orbit coupling rest on a further run, with no atom moved and the spins started along c. All the others leave it out.", "The hull is built from a list of measured and predicted phases of these elements, in the same method. Most of those were relaxed by a learned potential and then loosely by DFT, which in a few left the potential's cell as it was.", "The states at the Fermi level are averaged over about 0.1 eV.", "A label such as Cs1 counts that element's sites, in the structure's order.", "The formation energy is relative to bcc Cs, bcc Na, solid Hg and F₂ molecules.", "Our list of phases has no other structure of this formula, so none was compared.", "Without a U, r²SCAN can turn an insulating oxide or halide with moments into a metal.", "r²SCAN can give a metal moments that are too large, or that the real one lacks, and can choose the wrong order."], "caution": "Some of these results are doubtful; see the notes after them.", "structure": {"cell": {"a": 6.349, "c": 7.807}, "sites": [["Cs", "1a", 0, 0, 0], ["Cs", "2d", "1/3", "2/3", 0.3016], ["Na", "2d", "1/3", "2/3", 0.843], ["Hg", "1b", 0, 0, 0.5], ["F", "3e", 0.5, 0, 0], ["F", "6i", 0.1579, 0.8421, 0.6537]], "relaxed_in": "r²SCAN", "before_relaxation": {"source": "a calculated one from the Alexandria database", "space_group": "P-3m1", "cell": {"a": 6.449, "c": 8.025}, "sites": [["Cs", "1a", 0, 0, 0], ["Cs", "2d", "1/3", "2/3", 0.3103], ["Na", "2d", "1/3", "2/3", 0.8377], ["Hg", "1b", 0, 0, 0.5], ["F", "3e", 0.5, 0, 0], ["F", "6i", 0.16, 0.84, 0.6557]]}}, "values": {"formation_energy_eV_per_atom": -2.368, "energy_above_hull_meV_per_atom": 10, "cohesive_energy_eV_per_atom": 3.21, "band_gap_eV": 0.0, "states_at_fermi_level_per_eV_per_atom": 0.61, "unenhanced_sommerfeld_coefficient_mJ_per_K2_per_mol_of_atoms": 1.43, "density_g_per_cm3": 4.97, "volume_Å3_per_atom": 18.17, "magnetic_order": "ferromagnetic", "kind_of_order_is_decided_in_this_method": true, "net_moment_μB_per_formula_unit": 2.0, "formation_energy_with_spin_orbit_eV_per_atom": -2.375, "band_gap_with_spin_orbit_eV": 0.0, "states_at_fermi_level_with_spin_orbit_per_eV_per_atom": 0.59, "dimensions_of_bonding": 3, "is_polar": false, "nearest_neighbours_Å": {"Hg–F": 2.11, "Na–F": 2.2, "Cs–F": 2.98}, "neighbours": {"Cs1": "12 F (6 at 3.17 and 6 at 3.21 Å) [CsF₁₂ cuboctahedron]", "Cs2": "12 F (3 at 2.98, 6 at 3.19 and 3 at 3.36 Å) [CsF₁₂ cuboctahedron]", "Na": "6 F (3 at 2.20 and 3 at 2.43 Å) [NaF₆ octahedron, uneven bonds]", "Hg": "6 F at 2.11 Å [HgF₆ octahedron]", "F1": "2 Na at 2.20 Å (180° apart) and 4 Cs (2 at 2.98 and 2 at 3.17 Å)", "F2": "1 Hg at 2.11 Å, 1 Na at 2.43 Å and 4 Cs (2 at 3.19, 1 at 3.21 and 1 at 3.36 Å)"}, "shortest_distances_of_other_pairs_Å": {"Cs–Na": 3.58, "Cs–Hg": 3.9}, "lowest_mixture_of_other_formulas": [{"formula": "Cs2NaHgF6", "space_group": "Fm-3m", "share_of_atoms": 0.667, "formation_energy_eV_per_atom": -2.363, "structure_is_from": "Alexandria"}, {"formula": "CsF2", "space_group": "I4/mmm", "share_of_atoms": 0.2, "formation_energy_eV_per_atom": -2.049, "structure_is_from": "Alexandria"}, {"formula": "NaF", "space_group": "Fm-3m", "share_of_atoms": 0.133, "formation_energy_eV_per_atom": -2.951, "structure_is_from": "the Materials Project"}], "energy_above_that_mixture_meV_per_atom": 10}, "notes_on_the_results": {"notes": ["Through its 6 F, Na shares corners with 3 Na (Na–F–Na 180°) and 3 Hg. Through its 6 F, Hg shares corners with 6 Na. That count leaves out Cs.", "The relaxed crystal is itself among the listed phases, one from Alexandria.", "The Hg ions lie on a symmetry axis and, by a rough count from the net moment, may have their d level partly filled. Uniform strains that split it led to no clearly lower state, but no run started from a Jahn–Teller distortion that alternates from ion to ion. So r²SCAN could have missed a gap that needs such a distortion, or an order of the orbitals or charges.", "Its Fermi level lies about 0.2 eV below a gap of about 4.5 eV, with 2 holes between them for every 15 atoms."]}, "run_times": {"relaxation_and_ground_state": ["The learned potential PET-MAD, first guess at the structure, which DFT may not use (15 atoms): 16 s on 4 vCPUs (Intel Xeon).", "r²SCAN single point, 7 runs (15 atoms): from 12 s (36 k-points, spin-polarised) to 24 s (100 k-points, light settings) on 4 vCPUs, summing to 2.1 min.", "r²SCAN single point, 9 runs (spin-polarised): from 6 s (30 atoms, 50 k-points, light settings) to 1.9 min (60 atoms, 128 k-points) on 16 vCPUs, summing to 4.5 min.", "r²SCAN relaxation, 2 runs (spin-polarised): 17 s (15 atoms, 144 k-points, 7 steps) and 30 s (30 atoms, 72 k-points, 6 steps) on 16 vCPUs (AMD EPYC).", "r²SCAN single point with band energies, 2 runs (15 atoms, 8×8×8 k-mesh, spin-polarised): 18 s (bands at 13 k-points) and 27 s (bands at 117 k-points) on 16 vCPUs (AMD EPYC).", "r²SCAN single point with density of states (15 atoms, 100 k-points, 800-point k-mesh for the density of states, spin-polarised): 11 s on 16 vCPUs (AMD EPYC).", "r²SCAN+SOC single point with density of states (15 atoms, 100 k-points, 800-point k-mesh for the density of states): 27 s on 16 vCPUs (AMD EPYC).", "Together these used 1.9 vCPU-hours."]}}